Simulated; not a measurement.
{"formula": "Mg3Cu4Ge4", "space_group": "Immm", "property": "relaxed structure and formation energy", "method": {"name": "r²SCAN", "program": "dft", "known_error": "On alloys and other crystals with few anions or none in our tests, it missed measured formation enthalpies by 0.05 eV per atom and volumes by 1.5% on average. Its competing phases and elements may have used any of our builds. Put on one zero, their energies agreed within 0.13 meV per atom in nine of ten, but about one magnetic run in fifty ended in another state."}, "notes": ["A learned potential took the relaxation's first steps, and DFT finished it. No distortion of lower symmetry was looked for, except any that an order of spins or orbitals brings, so the crystal may be unstable against one.", "The hull is built from a list of measured and predicted phases of these elements, in the same method. Most of those were relaxed by a learned potential and then loosely by DFT, which in a few left the potential's cell as it was.", "In our tests the cohesive energies of 22 transition metals missed by 0.4 eV per atom on average, and a compound carries its elements' errors in proportion.", "The states at the Fermi level are averaged over about 0.1 eV.", "A label such as Mg1 counts that element's sites, in the structure's order.", "The formation energy is relative to hcp Mg, fcc Cu and diamond Ge.", "Our list of phases has no other structure of this formula, so none was compared."], "values": {"formation_energy_eV_per_atom": -0.111, "energy_above_hull_meV_per_atom": 58, "cohesive_energy_eV_per_atom": 3.4, "band_gap_eV": 0.0, "states_at_fermi_level_per_eV_per_atom": 0.28, "unenhanced_sommerfeld_coefficient_mJ_per_K2_per_mol_of_atoms": 0.67, "density_g_per_cm3": 5.84, "volume_Å3_per_atom": 15.96, "magnetic_order": "none", "dimensions_of_bonding": 3, "is_polar": false, "nearest_neighbours_Å": {"Cu–Ge": 2.43, "Mg–Ge": 2.83}, "neighbours": {"Mg1": "6 Ge (2 at 2.88 and 4 at 2.90 Å) and 8 Cu at 3.31 Å", "Mg2": "6 Ge (2 at 2.83 and 4 at 2.88 Å), 6 Cu (2 at 2.89 and 4 at 2.96 Å) and 1 Mg at 3.24 Å", "Cu": "4 Ge (1 at 2.43 and 3 at 2.46 Å), 3 Cu (1 at 2.58 and 2 at 2.88 Å) and 5 Mg (1 at 2.89, 2 at 2.96 and 2 at 3.31 Å)", "Ge1": "2 Cu at 2.43 Å, 1 Ge at 2.54 Å and 6 Mg (4 at 2.88 and 2 at 2.90 Å)", "Ge2": "6 Cu at 2.46 Å and 3 Mg (2 at 2.83 and 1 at 2.88 Å)"}, "lowest_mixture_of_other_formulas": [{"formula": "Mg2Cu3Ge", "space_group": "P6_3/mmc", "share_of_atoms": 0.727, "formation_energy_eV_per_atom": -0.211, "structure_is_from": "the Materials Project"}, {"formula": "Ge", "share_of_atoms": 0.227}, {"formula": "Mg2Ge", "space_group": "Fm-3m", "share_of_atoms": 0.045, "formation_energy_eV_per_atom": -0.351, "structure_is_from": "the Materials Project"}], "energy_above_that_mixture_meV_per_atom": 58}, "structure": {"cell": {"a": 4.016, "b": 6.726, "c": 12.995}, "sites": [["Mg", "2a", 0, 0, 0], ["Mg", "4j", 0.5, 0, 0.3755], ["Cu", "8l", 0, 0.3082, 0.3237], ["Ge", "4h", 0, 0.1891, 0.5], ["Ge", "4i", 0, 0, 0.2218]], "relaxed_in": "r²SCAN", "before_relaxation": {"source": "a calculated one from the Alexandria database", "space_group": "Immm", "cell": {"a": 4.045, "b": 6.833, "c": 13.127}, "sites": [["Mg", "2a", 0, 0, 0], ["Mg", "4j", 0.5, 0, 0.3741], ["Cu", "8l", 0, 0.3062, 0.3237], ["Ge", "4h", 0, 0.1887, 0.5], ["Ge", "4i", 0, 0, 0.22]]}}, "notes_on_the_results": {"notes": ["No lower state came from starting with parallel spins."]}, "run_times": {"relaxation_and_ground_state": ["The learned potential PET-MAD, first guess at the structure, which DFT may not use (11 atoms): 19 s on 4 vCPUs (AMD EPYC).", "r²SCAN single point, 5 runs (11 atoms): from 12 s (48 k-points, spin-polarised) to 21 s (480 k-points) on 4 vCPUs, summing to 82 s.", "r²SCAN relaxation (11 atoms, 243 k-points, 5 steps): 11 s on 16 vCPUs (AMD EPYC).", "r²SCAN single point with band energies (11 atoms, 240 k-points, bands at 210 k-points): 12 s on 16 vCPUs (AMD EPYC).", "Together these used 13 vCPU-minutes."]}}